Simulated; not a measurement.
{"material": "amorphous Al₀.₆Hf₀.₄O₁.₇ on 4H-SiC", "family": "amorphous insulators on GaN and silicon carbide", "design": {"channel": "4H-SiC", "host": "Al", "guest": "Hf", "share": 0.4, "nitrogen": 0}, "what": "one cell of amorphous Al₀.₆Hf₀.₄O₁.₇", "formula": "Al24Hf16O68", "method": "Quenched from the melt with the learned potential PET-MAD, which also gave the vibrations, and relaxed with its cell in r²SCAN (our DFT code). The gap with vibrations is from one snapshot, so its difference from the gap at rest is noisy. A gap is at Γ. It passes over one filled level for every 20 anions, and up to as many empty ones that are spread over fewer than ten atoms. The optical permittivity is from r²SCAN in VASP.", "check_against_measurements": {"summary": "Barriers for holes were compared with 18 photoemission values from three groups, mostly of simple oxides on GaN. A change of insulator within one group's values was 0.63 eV off, against 1.03 eV for predicting no change, but among the metal oxides alone it was hardly better than predicting no change. Barriers for electrons failed the same check (1.6 eV off, no better than no change), and oxynitrides, the interface's own dipole and the other properties are unchecked.", "properties": {"barrier for holes": {"bar": "missed, with an error in a change of 0.63 eV, where 0.5 was allowed and predicting no change gives 1.03", "least_change_taken_as_resolved": "0.65 eV"}}, "failed": {"barrier for electrons": "an error in a change of 1.63 eV, against a bar of 0.50 and 1.60 for predicting no change"}}, "known_limit": "Against 12 measured cases on GaN and SiC, ten of this method's conduction edges were within about 0.8 eV, as often high as low. MgO's was about 3 eV too low, and that of an oxide of Al and Ti 1.5 eV too high. So a change in the barrier for electrons between insulators was no better than predicting none.", "caveats": ["By our own rule, a cell is partly crystallised if its cations' strongest Bragg peak is over half a perfect crystal's. Glassy ones have 0.15 to 0.4 of it, and some lie between.", "The hybrid's gaps of these glasses can miss those of real films by about 2 eV either way. Silica's is 9.9 eV against a measured 8.9 (Afanas'ev and Stesmans, 2000), and MgO's barriers on GaN are 2.3 eV for holes and 0.1 for electrons, against a measured 1.2 and 2.8 (Supardan and colleagues, 2019)."], "quench_ps": 13.8, "partly_crystallised": false, "density_g_cm3": 5.74, "optical_permittivity_zz": 3.235, "gap_ev": {"r2scan": 4.45, "hse06": 5.505, "dielectric_dependent_pbe0": 6.828, "dielectric_dependent_pbe0_with_vibrations": 6.838}, "cations": {"Al": {"anions_around": 4.417, "median_bond_angstrom": 1.805}, "Hf": {"anions_around": 6.375, "median_bond_angstrom": 2.114}}, "largest_force_left_ev_angstrom": 0.033, "structure_from_learned_potential": {"lattice_angstrom": [[10.988, 0.0, 0.0], [0.0, 10.988, 0.0], [0.0, 0.0, 10.988]], "sites_fractional": [["O", 0.5756, 0.9719, 0.0114], ["O", 0.814, 0.4426, 0.7057], ["Al", 0.2368, 0.4485, 0.2026], ["O", 0.7999, 0.7019, 0.8806], ["O", 0.788, 0.9302, 0.3009], ["O", 0.3734, 0.3782, 0.6375], ["O", 0.7437, 0.3449, 0.0847], ["O", 0.8336, 0.03, 0.9341], ["O", 0.3708, 0.1564, 0.9874], ["Al", 0.155, 0.5906, 0.5688], ["O", 0.0081, 0.6216, 0.0608], ["Hf", 0.8853, 0.7354, 0.7038], ["O", 0.2041, 0.6913, 0.4567], ["Hf", 0.1352, 0.6138, 0.8397], ["O", 0.8197, 0.8976, 0.7506], ["Hf", 0.8255, 0.9802, 0.4818], ["O", 0.6045, 0.4669, 0.5215], ["Hf", 0.4069, 0.6643, 0.8254], ["Hf", 0.7286, 0.4889, 0.3679], ["O", 0.133, 0.4432, 0.5154], ["O", 0.0313, 0.6391, 0.6574], ["O", 0.7604, 0.1476, 0.444], ["Hf", 0.7153, 0.8773, 0.9067], ["Al", 0.9928, 0.5963, 0.2187], ["Hf", 0.2001, 0.3579, 0.6771], ["Al", 0.3977, 0.9534, 0.3172], ["O", 0.1551, 0.9096, 0.01], ["O", 0.8886, 0.0842, 0.6189], ["Hf", 0.5737, 0.8596, 0.6594], ["O", 0.2044, 0.3601, 0.0674], ["Al", 0.1899, 0.9585, 0.1511], ["Al", 0.8867, 0.0455, 0.7789], ["Hf", 0.8441, 0.2868, 0.6142], ["Al", 0.0376, 0.3699, 0.3977], ["Al", 0.1432, 0.9, 0.8564], ["O", 0.929, 0.8331, 0.5422], ["O", 0.2329, 0.7743, 0.7865], ["O", 0.2446, 0.5556, 0.6974], ["O", 0.3678, 0.9468, 0.1555], ["Al", 0.0618, 0.1352, 0.286], ["O", 0.0172, 0.7704, 0.8602], ["O", 0.3301, 0.3223, 0.252], ["Hf", 0.6703, 0.1369, 0.2866], ["Al", 0.3038, 0.8743, 0.6692], ["O", 0.5309, 0.5371, 0.8045], ["O", 0.5759, 0.7649, 0.1634], ["O", 0.571, 0.7919, 0.8326], ["Al", 0.3862, 0.1122, 0.5712], ["Al", 0.4785, 0.8633, 0.0764], ["O", 0.7122, 0.6953, 0.6464], ["Al", 0.299, 0.721, 0.3317], ["O", 0.6628, 0.321, 0.3075], ["O", 0.6368, 0.2716, 0.6493], ["Al", 0.8688, 0.9656, 0.1598], ["O", 0.8652, 0.4976, 0.2327], ["O", 0.0808, 0.4393, 0.8262], ["O", 0.4371, 0.7968, 0.3629], ["O", 0.4292, 0.9622, 0.598], ["Hf", 0.7996, 0.2077, 0.9698], ["Al", 0.3051, 0.2199, 0.3756], ["O", 0.3221, 0.0623, 0.4038], ["O", 0.1955, 0.2435, 0.8423], ["O", 0.9629, 0.2999, 0.0191], ["O", 0.0195, 0.0271, 0.424], ["O", 0.6012, 0.5213, 0.2288], ["O", 0.1783, 0.913, 0.571], ["Al", 0.2982, 0.2332, 0.1124], ["Al", 0.5089, 0.3401, 0.5668], ["O", 0.6194, 0.2004, 0.9142], ["O", 0.963, 0.2656, 0.2695], ["O", 0.277, 0.9863, 0.7951], ["O", 0.88, 0.3975, 0.4608], ["O", 0.0972, 0.4789, 0.2735], ["Al", 0.8903, 0.3562, 0.1583], ["O", 0.6306, 0.0091, 0.7546], ["Al", 0.921, 0.7297, 0.9863], ["Al", 0.5252, 0.1249, 0.02], ["O", 0.4201, 0.7519, 0.6583], ["Al", 0.5955, 0.3651, 0.1588], ["O", 0.2804, 0.5784, 0.9332], ["Al", 0.5924, 0.1632, 0.7592], ["O", 0.241, 0.1725, 0.6109], ["O", 0.5405, 0.2034, 0.1564], ["O", 0.0454, 0.0099, 0.772], ["O", 0.2133, 0.8563, 0.2881], ["Hf", 0.6347, 0.812, 0.3318], ["O", 0.8431, 0.2092, 0.7943], ["O", 0.8349, 0.84, 0.0653], ["Hf", 0.4735, 0.5947, 0.1191], ["O", 0.7862, 0.1086, 0.1448], ["O", 0.2037, 0.1236, 0.1859], ["O", 0.668, 0.8922, 0.5048], ["O", 0.1444, 0.2383, 0.3921], ["Hf", 0.0844, 0.0801, 0.6005], ["O", 0.446, 0.2303, 0.4686], ["O", 0.0281, 0.2629, 0.6262], ["Al", 0.1031, 0.3336, 0.9421], ["O", 0.3204, 0.5925, 0.2284], ["O", 0.4262, 0.7341, 0.0005], ["Al", 0.3135, 0.1352, 0.8332], ["O", 0.5542, 0.9964, 0.309], ["O", 0.4768, 0.4284, 0.064], ["O", 0.4361, 0.1618, 0.7313], ["Hf", 0.6624, 0.5292, 0.6865], ["O", 0.9966, 0.723, 0.3104], ["O", 0.0196, 0.0005, 0.1963], ["Hf", 0.0756, 0.8358, 0.423], ["O", 0.7189, 0.6672, 0.3859]]}, "structure_after_r2scan": {"lattice_angstrom": [[10.798, 0.09, 0.013], [0.09, 11.059, -0.026], [0.013, -0.026, 11.124]], "sites_fractional": [["O", 0.5785, 0.972, 0.0153], ["O", 0.8126, 0.4488, 0.703], ["Al", 0.2393, 0.4468, 0.2035], ["O", 0.8035, 0.7068, 0.8825], ["O", 0.7914, 0.9229, 0.3003], ["O", 0.3728, 0.3739, 0.6329], ["O", 0.7389, 0.3385, 0.0887], ["O", 0.8374, 0.0318, 0.9305], ["O", 0.3666, 0.15, 0.9847], ["Al", 0.1568, 0.5862, 0.5647], ["O", 0.0081, 0.6226, 0.0679], ["Hf", 0.8867, 0.737, 0.7046], ["O", 0.2072, 0.6874, 0.4557], ["Hf", 0.1438, 0.6135, 0.835], ["O", 0.8182, 0.8981, 0.7496], ["Hf", 0.8248, 0.9834, 0.4763], ["O", 0.6006, 0.4648, 0.5176], ["Hf", 0.4176, 0.6784, 0.8285], ["Hf", 0.7218, 0.485, 0.3634], ["O", 0.1286, 0.4401, 0.5153], ["O", 0.0337, 0.6423, 0.6526], ["O", 0.7519, 0.1448, 0.4355], ["Hf", 0.7208, 0.8804, 0.91], ["Al", 0.9908, 0.5944, 0.2222], ["Hf", 0.1974, 0.3563, 0.6779], ["Al", 0.3915, 0.9507, 0.3193], ["O", 0.1572, 0.9148, 0.0072], ["O", 0.8845, 0.087, 0.6157], ["Hf", 0.5832, 0.8656, 0.6617], ["O", 0.2109, 0.3563, 0.0704], ["Al", 0.1902, 0.9612, 0.1491], ["Al", 0.8817, 0.0473, 0.774], ["Hf", 0.8436, 0.2917, 0.6171], ["Al", 0.0359, 0.3682, 0.3955], ["Al", 0.145, 0.901, 0.8551], ["O", 0.928, 0.8372, 0.5448], ["O", 0.2392, 0.7747, 0.7833], ["O", 0.2444, 0.5506, 0.6928], ["O", 0.3668, 0.9451, 0.1585], ["Al", 0.0637, 0.1351, 0.286], ["O", 0.0228, 0.7685, 0.8616], ["O", 0.3289, 0.3231, 0.2614], ["Hf", 0.6587, 0.1382, 0.2845], ["Al", 0.3087, 0.8743, 0.6673], ["O", 0.5377, 0.5439, 0.808], ["O", 0.579, 0.7637, 0.167], ["O", 0.5733, 0.8008, 0.8345], ["Al", 0.3883, 0.1118, 0.5728], ["Al", 0.4831, 0.8649, 0.0831], ["O", 0.7125, 0.6972, 0.6479], ["Al", 0.2988, 0.7194, 0.3297], ["O", 0.6464, 0.3206, 0.3058], ["O", 0.6377, 0.2729, 0.6491], ["Al", 0.8681, 0.9659, 0.1625], ["O", 0.8627, 0.4947, 0.2323], ["O", 0.0843, 0.4426, 0.8329], ["O", 0.4361, 0.7962, 0.3637], ["O", 0.4337, 0.9632, 0.5994], ["Hf", 0.8017, 0.2065, 0.9701], ["Al", 0.3036, 0.217, 0.3784], ["O", 0.3197, 0.0606, 0.4085], ["O", 0.1943, 0.2439, 0.8403], ["O", 0.9638, 0.3018, 0.018], ["O", 0.0191, 0.0243, 0.4221], ["O", 0.6011, 0.5216, 0.2201], ["O", 0.1804, 0.9106, 0.5706], ["Al", 0.3138, 0.2313, 0.1192], ["Al", 0.5097, 0.3373, 0.5624], ["O", 0.6176, 0.2022, 0.9169], ["O", 0.9624, 0.265, 0.2664], ["O", 0.2788, 0.9855, 0.7924], ["O", 0.876, 0.3923, 0.459], ["O", 0.0971, 0.476, 0.2756], ["Al", 0.8896, 0.3549, 0.1568], ["O", 0.635, 0.0166, 0.7553], ["Al", 0.926, 0.7299, 0.9878], ["Al", 0.5235, 0.1225, 0.0169], ["O", 0.431, 0.7538, 0.6583], ["Al", 0.5869, 0.3649, 0.1579], ["O", 0.2906, 0.5847, 0.9305], ["Al", 0.5941, 0.1689, 0.7617], ["O", 0.2399, 0.1708, 0.6117], ["O", 0.5187, 0.204, 0.1532], ["O", 0.0434, 0.0076, 0.7674], ["O", 0.2114, 0.8563, 0.2888], ["Hf", 0.6351, 0.8103, 0.3339], ["O", 0.8372, 0.2106, 0.7942], ["O", 0.8401, 0.844, 0.0643], ["Hf", 0.4708, 0.5956, 0.113], ["O", 0.7775, 0.1042, 0.144], ["O", 0.2105, 0.1249, 0.1911], ["O", 0.6695, 0.8922, 0.5032], ["O", 0.1399, 0.2343, 0.3971], ["Hf", 0.0844, 0.0774, 0.5982], ["O", 0.4497, 0.2242, 0.4681], ["O", 0.027, 0.2622, 0.6315], ["Al", 0.1089, 0.3349, 0.9455], ["O", 0.319, 0.5931, 0.2257], ["O", 0.4306, 0.7411, 0.0027], ["Al", 0.3126, 0.1334, 0.8326], ["O", 0.5506, 0.9949, 0.3079], ["O", 0.4657, 0.4269, 0.0665], ["O", 0.436, 0.1627, 0.7322], ["Hf", 0.6575, 0.5329, 0.679], ["O", 0.9951, 0.7178, 0.317], ["O", 0.0208, 0.005, 0.194], ["Hf", 0.075, 0.8314, 0.4269], ["O", 0.7098, 0.6603, 0.3894]]}, "run_times": ["r²SCAN and HSE06 on the channel's crystal in our DFT code (8 atoms): 8 s on 16 vCPUs (Intel Xeon).", "melt, quench and vibrations of the glass with PET-MAD, 6 runs (108 atoms): 1,012 to 2,528 s each on 4 vCPUs (AMD EPYC, Intel Xeon).", "r²SCAN relaxation of the glass in our DFT code, 6 runs (108 atoms): 90 to 277 s each on 16 vCPUs (AMD EPYC, Intel Xeon).", "levels of the glass in our DFT code, once with HSE06 and twice with dielectric-dependent PBE0, 6 runs (108 atoms): 257 to 540 s each on 16 vCPUs (AMD EPYC, Intel Xeon).", "melt and quench of the insulator on the channel with PET-MAD, 10 runs (288 atoms): 1,234 to 1,736 s each on 16 vCPUs (AMD EPYC).", "r²SCAN relaxation of the stack in our DFT code, 10 runs (384 atoms): 197 to 408 s each on 16 vCPUs (AMD EPYC, Intel Xeon)."]}